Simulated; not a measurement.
{"formula": "VRuAs", "space_group": "F-43m", "property": "elastic stiffness", "method": {"name": "r²SCAN, from the stresses under strains of about 1% with the atoms relaxed, at 0 K", "program": "dft", "known_error": "In our tests of r²SCAN on semiconductors and insulators without moments, the bulk modulus was typically 6% from the measured one (167 crystals), and the shear modulus 4%, mostly too high (57)."}, "notes": ["The constants are the independent ones, in Voigt's notation.", "The first three moduli are a polycrystal's, as Hill's means of Reuss's and Voigt's bounds, and they give the sound speeds and the Debye temperature. The hydrostatic bulk modulus is a single crystal's, in the limit of zero pressure. The minimum conductivity is Cahill's estimate of what vibrations alone would carry in the same solid fully disordered, at high temperature, and isn't the crystal's.", "An elastically stable crystal can still have unstable vibrations."], "caution": "The crystal's structure or ground state is in some doubt; see the notes after the results.", "values": {"bulk_modulus_GPa": 198, "shear_modulus_GPa": 62.6, "young_modulus_GPa": 170, "poisson_ratio": 0.36, "elastically_stable": true, "elastic_constants_GPa": {"C11": 265, "C12": 164, "C44": 72.0}, "density_g_per_cm3": 7.93, "hydrostatic_bulk_modulus_GPa": 198, "bulk_modulus_bounds_GPa": [198, 198], "shear_modulus_bounds_GPa": [61.6, 63.5], "universal_anisotropy_index": 0.15, "bulk_over_shear_modulus": 3.16, "young_moduli_along_x_y_z_GPa": [140, 140, 140], "linear_compressibilities_along_x_y_z_per_TPa": [1.69, 1.69, 1.69], "longitudinal_sound_speed_km_per_s": 5.95, "transverse_sound_speed_km_per_s": 2.81, "mean_sound_speed_km_per_s": 3.16, "debye_temperature_K": 375, "minimum_lattice_thermal_conductivity_W_per_m_K": 1.0}, "structure": {"cell": {"a": 5.75}, "sites": [["V", "4a", 0, 0, 0], ["Ru", "4c", 0.25, 0.25, 0.25], ["As", "4b", 0.5, 0.5, 0.5]], "relaxed_in": "r²SCAN", "starting_structure": "a calculated one from the Open Quantum Materials Database"}, "ground_state": {"method": "r²SCAN", "program": "dft", "energy_above_hull_meV_per_atom": 0, "magnetic_order": "none"}, "notes_on_the_results": {"notes": ["The remaining notes are on the crystal's structure and ground state.", "Learned potentials relaxed some other structures of this formula and put them higher, and DFT didn't calculate them, so one may still be lower.", "In r²SCAN, a gap as narrow as this crystal's is often half the real one, or less."]}, "run_times": {"this_property": ["r²SCAN relaxation in a fixed cell for the elastic constants, 2 runs (3 atoms, 10×10×10 k-mesh, 4 steps): 22 to 23 s each on 4 vCPUs (AMD EPYC)."]}}